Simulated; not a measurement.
{"formula": "Cr(SH)S", "space_group": "Pnma", "property": "electric field gradients and quadrupole couplings", "method": {"name": "r²SCAN", "program": "dft", "known_error": "In our tests on 74 crystals, none a known magnet or with a U, 83 quadrupole couplings lay typically 10% from the measured ones, but small ones can be far off, and in four salts with nearly degenerate d orbitals Fe's Mössbauer splittings were mostly 1.6 to 3 times too large."}, "notes": ["The gradients are for atoms at rest. Vzz is the tensor's principal value of largest size. A coupling is the size of eQVzz/h, for the isotope's tabulated quadrupole moment Q (Stone, IAEA, INDC(NDS)-0833, 2021). A site's number counts its element's sites in the structure's order.", "The gradients are those of the magnetic state, whose order, uneven filling of the orbitals or slight distortion can give a site a gradient or an asymmetry that the structure's symmetry forbids. Where it makes a site's atoms differ, the largest is given. An NQR line leaves out the hyperfine field of that order, which would split it.", "Our tests had no ²H.", "The remaining notes are on the crystal's structure and ground state.", "r²SCAN can choose the wrong magnetic order, or give one to a crystal that really has none."], "caution": "Some of these results are doubtful; see the notes after them.", "structure": {"cell": {"a": 11.987, "b": 3.542, "c": 5.71}, "sites": [["Cr", "4c", 0.1237, 0.25, 0.0021], ["H", "4c", 0.3736, 0.25, 0.9296], ["S", "4c", 0.2956, 0.25, 0.7547], ["S", "4c", 0.4559, 0.25, 0.282]], "relaxed_in": "r²SCAN", "starting_structure": "a guess, made by putting other elements into another crystal's structure, and relaxing or resizing it with learned potentials"}, "values": {"sites": {"Cr": {"Vzz_1e21_V_per_m2": -0.56, "asymmetry": 0.95, "isotope": "53Cr", "quadrupole_coupling_size_MHz": 2.04, "highest_NQR_line_MHz": 1.16}, "H": {"Vzz_1e21_V_per_m2": 1.71, "asymmetry": 0.04, "isotope": "2H", "quadrupole_coupling_size_MHz": 0.118, "highest_NQR_line_MHz": 0.089}, "S1": {"Vzz_1e21_V_per_m2": 10.1, "asymmetry": 0.49, "Vzz_axis": "towards a neighbouring H", "isotope": "33S", "quadrupole_coupling_size_MHz": 17.0, "highest_NQR_line_MHz": 8.84}, "S2": {"Vzz_1e21_V_per_m2": -2.52, "asymmetry": 0.13, "Vzz_axis": "at 42° to the line to its nearest atom, an H", "isotope": "33S", "quadrupole_coupling_size_MHz": 4.23, "highest_NQR_line_MHz": 2.12}}}, "ground_state": {"method": "r²SCAN", "program": "dft", "energy_above_hull_meV_per_atom": 0, "magnetic_order": "ferromagnetic"}, "notes_on_the_results": {"notes": ["By Löwdin's projections, S1's p orbital along the axis of Vzz holds 1.29 electrons, and the two across it 1.67 each on average; S2's p orbital along the axis of Vzz holds 1.60 electrons, and the two across it 1.53 each on average. These counts move charge from anions to cations, so they compare only between sites with like neighbours, and to about 0.03 electron. In our tests such counts followed large changes of a gradient, but not always those of about 10%.", "Where the asymmetry is near 1, Vzz's sign and axis say little.", "The remaining notes are on the crystal's structure and ground state.", "The gap depends on the magnetic order: on the k-points of the final runs in r²SCAN, an order with opposed spins at +1.1 meV per Cr has a gap about 0.5 eV wider than the given order's.", "Without a U, the gap in r²SCAN of a compound with moments on an open d shell can be several times too narrow."]}, "run_times": {"this_property": ["r²SCAN single point with electric field gradients (16 atoms, 192 k-points, spin-polarised): 18 s on 16 vCPUs (Intel Xeon).", "r²SCAN single point (16 atoms, 192 k-points, spin-polarised): 29 s on 16 vCPUs (Intel Xeon).", "Together these used 13 vCPU-minutes."]}}